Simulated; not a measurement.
{"formula": "MgAu2Zn3", "space_group": "Immm", "property": "electric field gradients and quadrupole couplings", "method": {"name": "r²SCAN", "program": "dft", "known_error": "These runs use's own PAW data, which differ from the ground state's."}, "notes": ["The gradients are for atoms at rest. Vzz is the tensor's principal value of largest size. A coupling is the size of eQVzz/h, for the isotope's tabulated quadrupole moment Q (Stone, IAEA, INDC(NDS)-0833, 2021). A site's number counts its element's sites in the structure's order.", "Spin–orbit coupling is left out, which can move the gradients at and beside Au. In our tests it moved some heavy elements' by next to nothing, and Bi's in Bi₂Se₃ by over half."], "caution": "Some of these results are doubtful; see the notes after them.", "values": {"sites": {"Mg": {"Vzz_1e21_V_per_m2": 1.44, "asymmetry": 0.29, "isotope": "25Mg", "quadrupole_coupling_size_MHz": 6.91, "highest_NQR_line_MHz": 2.04}, "Au1": {"Vzz_1e21_V_per_m2": 24.5, "asymmetry": 0.87, "Vzz_axis": "along a", "isotope": "197Au", "quadrupole_coupling_size_MHz": 324, "highest_NQR_line_MHz": 181}, "Au2": {"Vzz_1e21_V_per_m2": -9.09, "asymmetry": 0.71, "Vzz_axis": "along b", "isotope": "197Au", "quadrupole_coupling_size_MHz": 120, "highest_NQR_line_MHz": 65.0}, "Zn1": {"Vzz_1e21_V_per_m2": -4.23, "asymmetry": 0.6, "isotope": "67Zn", "quadrupole_coupling_size_MHz": 12.5, "highest_NQR_line_MHz": 3.53}, "Zn2": {"Vzz_1e21_V_per_m2": -3.42, "asymmetry": 0.29, "isotope": "67Zn", "quadrupole_coupling_size_MHz": 10.1, "highest_NQR_line_MHz": 2.98}}}, "structure": {"cell": {"a": 3.354, "b": 9.356, "c": 12.911}, "sites": [["Mg", "4i", 0, 0, 0.3589], ["Au", "4g", 0, 0.3524, 0], ["Au", "4j", 0.5, 0, 0.1857], ["Zn", "4h", 0, 0.3642, 0.5], ["Zn", "8l", 0, 0.2191, 0.1749]], "relaxed_in": "r²SCAN", "starting_structure": "a calculated one from the Alexandria database"}, "ground_state": {"method": "r²SCAN", "program": "dft", "energy_above_hull_meV_per_atom": 45, "magnetic_order": "none"}, "notes_on_the_results": {"notes": ["By Löwdin's projections in the DFT code, Au1's d orbitals hold 9.80 electrons, and dxy + dx²−y² − (dxz + dyz)/2 − dz² is −0.03, with z along the axis of Vzz; Au2's d orbitals hold 9.80 electrons, and dxy + dx²−y² − (dxz + dyz)/2 − dz² is +0.03, with z along the axis of Vzz. These counts move charge from anions to cations, so they compare only between sites with like neighbours, and to about 0.03 electron. A positive imbalance makes Vzz more positive, but uneven p orbitals, which aren't counted, often outweigh it.", "The gradient at Au1 and Au2 is less sure than the known error says. Those of linear gold(I) were 11 to 38% too small, and those of square-planar gold(III) up to 1.9 mm/s off, most of all where the measured one is near zero.", "At Mg, Zn1 and Zn2, a coarser mesh of k-points may change the gradient by up to a quarter, or by 0.04 × 10²¹ V/m² where it is small.", "Where the asymmetry is near 1, Vzz's sign and axis say little.", "The remaining notes are on the crystal's structure and ground state.", "The crystal's relaxation moved far from the starting structure."]}, "run_times": {"this_property": ["r²SCAN single point with electric field gradients (12 atoms, 1,029 k-points): 92 s on 4 vCPUs (Intel Xeon).", "r²SCAN single point with electric field gradients on a coarser k-mesh as a check (12 atoms, 432 k-points): 57 s on 4 vCPUs (Intel Xeon).", "r²SCAN single point (12 atoms, 432 k-points): 72 s on 4 vCPUs (Intel Xeon).", "Together these used 15 vCPU-minutes."]}}